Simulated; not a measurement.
{"formula": "MgTi3O6", "space_group": "R-3", "property": "relaxed structure and formation energy", "method": {"name": "r²SCAN+U (U = 1.4 eV on Ti)", "program": "dft", "known_error": "On oxides and halides with a U in our tests, it missed measured formation enthalpies by 0.03 eV per atom and volumes by 1% on average. Its competing phases and elements may have used any of our builds. Put on one zero, their energies agreed within 0.13 meV per atom in nine of ten, but about one magnetic run in fifty ended in another state."}, "notes": ["A learned potential took the relaxation's first steps, and DFT finished it. No distortion of lower symmetry was looked for, except any that an order of spins or orbitals brings, so the crystal may be unstable against one.", "The hull is built from a list of measured and predicted phases of these elements, in the same method. Most of those were relaxed by a learned potential and then loosely by DFT, which in a few left the potential's cell as it was.", "The energies of the metals with a U, and of O₂, F₂ and Cl₂, each have a shift that is fitted to measured formation enthalpies.", "A label such as Ti1 counts that element's sites, in the structure's order.", "The formation energy is relative to hcp Mg, Ti's fitted energy and O₂'s fitted energy.", "Its gap is called direct or indirect in the zone of the magnetic cell, which is twice as large as the crystal's primitive cell and folds its bands.", "In our tests on six oxides and oxyhalides of Ti or V with one d electron, the gap in r²SCAN with a U was 0.1 to 0.7 eV too narrow in three, but about 0.8 too wide in the three whose measured gaps are only 0.1 to 0.2 eV.", "r²SCAN+U can choose the wrong magnetic order, or give one to a crystal that really has none.", "A U can give moments to a compound with one d electron that really has none, as it does the metal SrVO₃, and VO₂, whose ions really pair."], "structure": {"cell": {"a": 5.225, "c": 13.781}, "sites": [["Mg", "3a", 0, 0, 0], ["Ti", "3b", 0, 0, 0.5], ["Ti", "6c", 0, 0, 0.3106], ["O", "18f", -0.003, 0.303, 0.4094]], "relaxed_in": "r²SCAN+U (U = 1.4 eV on Ti)", "before_relaxation": {"source": "a calculated one from the Alexandria database", "space_group": "R-3", "cell": {"a": 5.225, "c": 13.976}, "sites": [["Mg", "3a", 0, 0, 0], ["Ti", "3b", 0, 0, 0.5], ["Ti", "6c", 0, 0, 0.3122], ["O", "18f", 0.0019, 0.3103, 0.4097]]}}, "values": {"formation_energy_eV_per_atom": -3.119, "energy_above_hull_meV_per_atom": 79, "band_gap_eV": 1.05, "gap_is_direct": false, "least_direct_gap_eV": 1.09, "density_g_per_cm3": 4.03, "volume_Å3_per_atom": 10.86, "magnetic_order": "antiferromagnetic", "kind_of_order_is_decided_in_this_method": true, "net_moment_μB_per_formula_unit": 0.0, "dimensions_of_bonding": 3, "is_polar": false, "nearest_neighbours_Å": {"Ti–O": 1.97, "Mg–O": 2.09}, "neighbours": {"Mg": "6 O at 2.09 Å [MgO₆ octahedron, angles 83 to 97°]", "Ti1": "6 O at 2.02 Å and 2 Ti at 2.61 Å [TiO₆ octahedron, angles 86 to 94°]", "Ti2": "6 O (3 at 1.97 and 3 at 2.09 Å) and 1 Ti at 2.61 Å [TiO₆ octahedron, angles 82 to 107°]", "O": "3 Ti (1 at 1.97, 1 at 2.02 and 1 at 2.09 Å) and 1 Mg at 2.09 Å"}, "shortest_distances_of_other_pairs_Å": {"Mg–Ti": 3.03}, "lowest_mixture_of_other_formulas": [{"formula": "Ti2O3", "space_group": "Immm", "share_of_atoms": 0.5, "formation_energy_eV_per_atom": -3.146, "structure_is_from": "OQMD"}, {"formula": "MgTiO3", "space_group": "R-3", "share_of_atoms": 0.5, "formation_energy_eV_per_atom": -3.251, "structure_is_from": "the Materials Project"}], "energy_above_that_mixture_meV_per_atom": 79}, "notes_on_the_results": {"notes": ["Through its 6 O, Mg shares edges with 6 Ti, and corners with 6 Ti. Through its 6 O, Ti1 shares faces with 2 Ti, and corners with 6 Mg and 6 Ti (Ti–O–Ti 129°). Through its 6 O, Ti2 shares a face with 1 Ti, edges with 3 Mg and 3 Ti, and corners with 3 Ti (Ti–O–Ti 129°).", "Another structure of this formula, one from the Materials Project in space group Cm, lies 30 meV per atom below the crystal. That structure has a formation energy of −3.149 eV per atom and 10.6 Å³ per atom, and is listed with 10 atoms in its primitive cell. On its own mesh of k-points, that structure's gap is zero in r²SCAN+U (a full calculation may find another magnetic order, and a gap that differs by about 1 eV).", "Occupations of the d shells' natural orbitals, out of 1 for each spin, with U = 1.4 eV on Ti: Ti1, 0.37, 0.26 × 2, 0.11 × 2 in both spins; Ti2, majority 0.69, 0.25 × 2, 0.15 × 2 and minority 0.24 × 2, 0.12 × 3."]}, "run_times": {"relaxation_and_ground_state": ["The learned potential PET-MAD, first guess at the structure, which DFT may not use (10 atoms): 10 s on 4 vCPUs (AMD EPYC).", "r²SCAN+U single point, 11 runs: from 5 s (10 atoms, 98 k-points, spin-polarised) to 48 s (10 atoms, 392 k-points, spin-polarised) on 4 vCPUs, summing to 3.4 min.", "r²SCAN+U single point, 6 runs (20 atoms, spin-polarised, light settings): from 8 s to 19 s (both of those: 98 k-points) on 16 vCPUs (AMD EPYC), summing to 84 s.", "r²SCAN+U search for the lowest filling of the orbitals (10 atoms, 3×3×3 k-mesh, spin-polarised, light settings): 33 s on 4 vCPUs (AMD EPYC).", "r²SCAN+U relaxation, 3 runs (10 atoms, 7 steps): from 11 s (196 k-points) to 32 s (196 k-points, spin-polarised) on 4 vCPUs, summing to 64 s.", "r²SCAN+U relaxation (20 atoms, 98 k-points, spin-polarised, 7 steps): 10 s on 16 vCPUs (AMD EPYC).", "r²SCAN+U single point (20 atoms, 98 k-points, spin-polarised, light settings): 10 s on 16 vCPUs (AMD EPYC).", "r²SCAN+U relaxation (20 atoms, 196 k-points, spin-polarised, 9 steps): 98 s on 16 vCPUs (AMD EPYC).", "r²SCAN+U single point with band energies (20 atoms, 196 k-points, bands at 47 k-points, spin-polarised): 3 s on one H100 GPU.", "r²SCAN+U single point with band energies, 2 runs (20 atoms, 196 k-points, spin-polarised): 15 s (bands at 15 k-points) and 22 s (bands at 12 k-points) on 4 vCPUs (AMD EPYC 9R45).", "Together these used 77 vCPU-minutes and 3 s of an H100."]}}